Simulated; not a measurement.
{"formula": "C17H40N8O10", "space_group": "C2", "property": "effective masses", "method": {"name": "r²SCAN+rVV10 without spin–orbit coupling or phonons, as the bare bands' conductivity masses, averaged over each edge's carriers at 300 K", "program": "The DFT code and BoltzTraP2 26.3.1"}, "notes": ["A carrier's mass is the harmonic mean over directions.", "The distance to the next band is the least at one k-point, among the states within 0.1 eV of the edge.", "A density-of-states mass gives the effective density of states at 300 K, and can lie under the conductivity mass where a band isn't parabolic.", "Values are capped at 50 mₑ. A heavier mass is only rough, and the interpolation's noise can make it far too light.", "Coordinates of k are in the reciprocal axes of the conventional cell.", "The remaining notes are on the crystal's structure and ground state.", "In a crystal of molecules, the gap in r²SCAN+rVV10 was typically 35 to 45% narrower than by G₀W₀ in our tests."], "values": {"electron_mass_mₑ": 7.4, "electron_masses_by_direction_mₑ": {"along b": 5.0, "at 11° from [10−1]": 7.7, "at 21° from the normal to the ab plane": 13}, "electron_density_of_states_mass_mₑ": 4.2, "effective_density_of_conduction_states_at_300_K_per_cm3": 2.2e+20, "conduction_bottom_at": "Γ", "distance_to_the_next_conduction_band_eV": 0.12, "hole_mass_mₑ": 34, "hole_masses_by_direction_mₑ": {"along b": 16, "along a": 46, "normal to the ab plane": "over 50"}, "hole_density_of_states_mass_mₑ": 13, "effective_density_of_valence_states_at_300_K_per_cm3": 1.2e+21, "valence_top_at": "zone-boundary point k = (0, 0, 0.5)", "distance_to_the_next_valence_band_eV": 0.01}, "structure": {"cell": {"a": 18.482, "b": 4.945, "c": 13.491, "beta": 100.75}, "sites": [["C", "2a", 0, 0, 0], ["C", "4c", 0.0338, 0.5744, 0.3493], ["C", "4c", 0.0529, 0.1665, 0.9498], ["C", "4c", 0.076, 0.4619, 0.4495], ["C", "4c", 0.0883, 0.6514, 0.2817], ["C", "4c", 0.1019, 0.9748, 0.9038], ["C", "4c", 0.1349, 0.4215, 0.2522], ["C", "4c", 0.1888, 0.5287, 0.1891], ["C", "4c", 0.2174, 0.3872, 0.7881], ["H", "4c", -0.0063, 0.4261, 0.3126], ["H", "4c", 0.0228, 0.2992, 0.8914], ["H", "4c", 0.0329, 0.8666, 0.0557], ["H", "4c", 0.0351, 0.8983, 0.7018], ["H", "4c", 0.0303, 0.9733, 0.4009], ["H", "4c", 0.0443, 0.7835, 0.5868], ["H", "4c", 0.0568, 0.7438, 0.2132], ["H", "4c", 0.0877, 0.2937, 0.0058], ["H", "4c", 0.0998, 0.2686, 0.2083], ["H", "4c", 0.1244, 0.809, 0.3209], ["H", "4c", 0.1424, 0.6892, 0.7578], ["H", "4c", 0.1577, 0.5119, 0.6507], ["H", "4c", 0.1585, 0.6406, 0.1246], ["H", "4c", 0.1651, 0.3188, 0.3192], ["H", "4c", 0.1735, 0.111, 0.5125], ["H", "4c", 0.1956, 0.5786, 0.9123], ["H", "4c", 0.2173, 0.3621, 0.1592], ["H", "4c", 0.2403, 0.9174, 0.5137], ["H", "4c", 0.227, 0.8696, 0.0653], ["H", "4c", 0.2546, 0.6679, 0.3261], ["O", "4c", 0.0859, 0.21, 0.4548], ["O", "4c", 0.0936, 0.9599, 0.8088], ["O", "4c", 0.1013, 0.6276, 0.5172], ["O", "4c", 0.1465, 0.8314, 0.9634], ["O", "4c", 0.2271, 0.0972, 0.5353], ["N", "4c", 0.0066, 0.8241, 0.6331], ["N", "4c", 0.1666, 0.531, 0.727], ["N", "4c", 0.2261, 0.4272, 0.8873], ["N", "4c", 0.2413, 0.7084, 0.2504]], "relaxed_in": "r²SCAN+rVV10", "starting_structure": "a measured one from the Crystallography Open Database"}, "ground_state": {"method": "r²SCAN+rVV10", "program": "dft", "energy_above_hull_meV_per_atom": 82, "magnetic_order": "none"}, "notes_on_the_results": {"notes": ["The valence band comes within 0.02 eV of its top at Γ too.", "Holes, whose edge lies at the zone-boundary point k = (0, 0, 0.5): 15.6 mₑ along b, 46.1 along a and 370 normal to the ab plane, with a harmonic mean of 33.9. Their band comes within 0.02 eV of that edge at Γ, where the gap counts as direct. Their density-of-states mass, with all bands and valleys, is 13.0 mₑ. At the edge's own wavevector, the next band lies 0.03 eV lower. Among the states within 0.1 eV of the edge, that vertical distance falls to about 0.01 eV.", "The remaining notes are on the crystal's structure and ground state.", "Its volume ends 6% smaller than in the measured structure from which it began. The calculation leaves out thermal and zero-point expansion."], "on_the_method": {"known_error": "We have no test on crystals of molecules or on bands as narrow as its electrons' and holes', whose masses depend strongly on the functional, and whose real carriers often hop as small polarons."}}, "run_times": {"this_property": ["r²SCAN+rVV10 single point with band energies, 4 runs (75 atoms, 25 k-points): from 19 s (bands at 34 k-points) to 3.8 min (bands at 320 k-points) on 16 vCPUs, summing to 6.2 min.", "BoltzTraP2, band interpolation and Boltzmann transport (75 atoms, 9 bands, 89 irreducible k-points): 5 s on 4 vCPUs (AMD EPYC).", "Together these used 99 vCPU-minutes."]}}